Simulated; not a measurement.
{"formula": "Cs3PrPm2S6", "space_group": "C2/m", "property": "electric field gradients and quadrupole couplings", "method": {"name": "r²SCAN+rVV10", "program": "our DFT code", "known_error": "In our tests on 74 crystals, 83 quadrupole couplings of various elements lay typically 10% from the measured ones, and within 25% four times in five, though small ones can be far off."}, "notes": ["The gradients are for atoms at rest. Vzz is the tensor's principal value of largest size. A coupling is the size of eQVzz/h, for the isotope's tabulated quadrupole moment Q (Stone, IAEA, INDC(NDS)-0833, 2021). A site's number counts its element's sites in the structure's order.", "Any hyperfine field from the 4f moments of Pr and Pm is left out.", "The remaining notes are on the crystal's structure and ground state.", "Pr and Pm are calculated as trivalent, with their 4f electrons held in the core, so those moments and levels are left out. Their PAW files are pslibrary's, regenerated with an added f projector that was set by agreement with VASP.", "The gap in r²SCAN+rVV10 is usually too narrow, but the 4f levels that are left out, above all Pr's and Tb's, can really lie inside a wide gap, and make the real one narrower still."], "values": {"sites": {"Cs1": {"Vzz_1e21_V_per_m2": -15.3, "asymmetry": 0.01, "isotope": "133Cs", "quadrupole_coupling_size_MHz": 1.27, "highest_NQR_line_MHz": 0.272}, "Cs2": {"Vzz_1e21_V_per_m2": -15.3, "asymmetry": 0.0, "isotope": "133Cs", "quadrupole_coupling_size_MHz": 1.27, "highest_NQR_line_MHz": 0.272}, "Pr": {"Vzz_1e21_V_per_m2": null}, "Pm": {"Vzz_1e21_V_per_m2": null}, "S1": {"Vzz_1e21_V_per_m2": -0.124, "asymmetry": 0.51, "Vzz_axis": "towards a neighbouring Pr", "isotope": "33S", "quadrupole_coupling_size_MHz": 0.209, "highest_NQR_line_MHz": 0.109}, "S2": {"Vzz_1e21_V_per_m2": -0.128, "asymmetry": 0.37, "Vzz_axis": "towards a neighbouring Pr", "isotope": "33S", "quadrupole_coupling_size_MHz": 0.214, "highest_NQR_line_MHz": 0.11}}}, "structure": {"cell": {"a": 7.27, "b": 12.591, "c": 8.414, "beta": 106.75}, "sites": [["Cs", "2a", 0, 0, 0], ["Cs", "4g", 0, 0.334, 0], ["Pr", "2d", 0, 0.5, 0.5], ["Pm", "4h", 0, 0.1667, 0.5], ["S", "4i", 0.2256, 0, 0.6882], ["S", "8j", 0.2314, 0.3314, 0.6884]], "relaxed_in": "r²SCAN+rVV10", "starting_structure": "a calculated one from the Alexandria database"}, "ground_state": {"method": "r²SCAN+rVV10", "program": "our DFT code", "energy_above_hull_meV_per_atom": 3, "magnetic_order_without_4f_moments": "none"}, "notes_on_the_results": {"notes": ["In 10²¹ V/m², Vzz comes out as +5.33 (asymmetry 0.01) at Pr and +4.58 (asymmetry 0.01) at Pm. That isn't given as a value, since the 4f electrons are frozen as a round shell, which leaves out their own gradient.", "By Löwdin's projections, S1's p orbital along the axis of Vzz holds 1.60 electrons, and the two across it 1.60 each on average; S2's p orbital along the axis of Vzz holds 1.60 electrons, and the two across it 1.60 each on average. These counts move charge from anions to cations, so they compare only between sites with like neighbours, and to about 0.03 electron. In our tests an imbalance of under 0.2 electron followed the gradient poorly."]}, "run_times": {"this_property": ["Our DFT code, r²SCAN+rVV10 single point with electric field gradients (12 atoms, 100 k-points): 11 s on 16 vCPUs (Intel Xeon).", "Our DFT code, r²SCAN+rVV10 single point (12 atoms, 100 k-points): 11 s on 16 vCPUs (Intel Xeon).", "Together these used 5.9 vCPU-minutes."]}}